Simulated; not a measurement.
{"formula": "Ti3ZnC2", "space_group": "P6_3/mmc", "property": "plasma frequency and Fermi velocity", "method": {"name": "r²SCAN", "program": "Our DFT code and BoltzTraP2 26.3.1", "known_error": "In our tests on 28 metals, its plasma frequencies missed the measured ones by 13% in the median and were mostly too high, most of all in the magnets Fe and FeSn, at 1.7 and 2.6 times the measured."}, "notes": ["BoltzTraP2 interpolated the bands from 5048 irreducible k-points. The sums over the Fermi surface are at 300 K, without spin–orbit coupling. The plasma frequency is Drude's, unscreened. All electrons are taken to have one mean free path λ, which isn't calculated. Correlations that make electrons heavier are left out."], "structure": {"cell": {"a": 3.064, "c": 18.532}, "sites": [["Ti", "2a", 0, 0, 0], ["Ti", "4f", "1/3", "2/3", 0.1282], ["Zn", "2b", 0, 0, 0.25], ["C", "4f", "1/3", "2/3", 0.5701]], "relaxed_in": "r²SCAN", "starting_structure": "a calculated one, made by putting other elements into a structure from the Materials Project or the Crystallography Open Database and relaxing it with the learned potential PET-OMat"}, "values": {"plasma_frequency_eV": 3.56, "rms_fermi_velocity_1e5_m_per_s": 4.36, "resistivity_times_mean_free_path_1e-16_ohm_m2": 17.6, "lowest_plasma_frequency_eV": 1.78, "highest_plasma_frequency_eV": 4.18, "resistivity_times_mean_free_path_along_best_axis_1e-16_ohm_m2": 13.1, "resistivity_times_mean_free_path_along_worst_axis_1e-16_ohm_m2": 55.9}, "ground_state": {"method": "r²SCAN", "program": "our DFT code", "energy_above_hull_meV_per_atom": 31, "magnetic_order": "none"}, "repeats": [{"of": "a sum over the Fermi surface", "report": ["Fermi surface at 300 K, on the structure that our DFT code relaxed, by BoltzTraP2 on VASP's bands in r²SCAN without spin–orbit coupling.", "The plasma frequency is 4.18 eV in the ab plane and 1.78 along c, with a root mean square of 3.56. The root-mean-square velocity is 4.36 × 10⁵ m/s. On its own k-mesh and at 300 K, this sum has 0.32 states per eV and atom at the Fermi level.", "With one mean free path for all electrons, the resistivity times that path is 13.1 × 10⁻¹⁶ Ω m² in the ab plane and 55.8 along c, with a harmonic mean of 17.6.", "Each run chooses its own uniform k-mesh, which here has 98,784 points, so part of any difference from another run may be the mesh's."], "run_times": {"this_calculation": ["BoltzTraP2, band interpolation and Boltzmann transport, 5 runs (12 atoms, 5 bands): from 4 s (54 irreducible k-points) to 30 s (1,920 irreducible k-points) on 4 vCPUs, summing to 50 s.", "BoltzTraP2, band interpolation and Boltzmann transport (12 atoms, 5 bands, 5,048 irreducible k-points): 2.4 min on 32 vCPUs (Intel Xeon)."]}}], "notes_on_the_results": {"notes": ["The plasma frequency is 4.18 eV in the ab plane and 1.78 along c, with a root mean square of 3.56. On their own k-mesh, these sums have 0.32 states per eV and atom at the Fermi level.", "The resistivity times λ is 13.1 × 10⁻¹⁶ Ω m² in the ab plane and 55.9 along c, with a harmonic mean of 17.6."]}, "run_times": {"this_property": ["Our DFT code, r²SCAN single point with band energies (12 atoms, 507 k-points, bands at 54 k-points): 15 s on 4 vCPUs (AMD EPYC).", "Our DFT code, r²SCAN single point with band energies, 12 runs (12 atoms, 507 k-points): from 9 s (bands at 273 k-points) to 33 s (bands at 1,682 k-points) on 16 vCPUs, summing to 3.9 min.", "BoltzTraP2, band interpolation and Boltzmann transport, 5 runs (12 atoms, 5 bands): from 4 s (54 irreducible k-points) to 38 s (1,920 irreducible k-points) on 4 vCPUs (AMD EPYC), summing to 61 s.", "BoltzTraP2, band interpolation and Boltzmann transport (12 atoms, 5 bands, 5,048 irreducible k-points): 3.5 min on 32 vCPUs (AMD EPYC).", "Together these used 3.0 vCPU-hours."]}}